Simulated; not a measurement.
{"formula": "RhPS", "space_group": "P2_13", "property": "spin–orbit splittings at the band edges", "method": {"name": "r²SCAN with spin–orbit coupling", "program": "dft", "known_error": "In our tests on 11 semiconductors with no atom heavier than tellurium, r²SCAN's split-off energies were typically 5% under the measured ones (in Carrier and Wei, arXiv:cond-mat/0403409), while its gaps are usually too narrow, and its spin splittings have had only one test against measurement (Sakano et al., arXiv:1205.3005)."}, "notes": ["The bands, and so the gap, were made self-consistent with spin–orbit coupling, with no atom moved.", "Coordinates of k are in the reciprocal axes of the conventional cell.", "The remaining notes are on the crystal's structure and ground state.", "The gap in r²SCAN is typically 20 to 30% too narrow, by our tests."], "values": {"r²SCAN_gap_without_the_coupling_eV": 1.68, "r²SCAN_gap_with_the_coupling_eV": 1.66, "valence_top_at": "near k = (0.43, 0, 0.41)", "conduction_bottom_at": "near k = (0.33, 0.15, 0)", "valence_spin_splitting_meV": 18, "conduction_spin_splitting_meV": 26}, "structure": {"cell": {"a": 5.664}, "sites": [["Rh", "4a", 0.0065, 0.0065, 0.0065], ["P", "4a", 0.6097, 0.6097, 0.6097], ["S", "4a", 0.39, 0.39, 0.39]], "relaxed_in": "r²SCAN", "starting_structure": "a calculated one from the Materials Project"}, "ground_state": {"method": "r²SCAN", "program": "dft", "energy_above_hull_meV_per_atom": 17, "magnetic_order": "none"}, "notes_on_the_results": {"notes": ["Without the coupling, neither edge is a threefold level that lies clear of the other bands, so no split-off energy is given.", "Spins at the valence edge: the band's two branches lie 18 meV apart. The edge lies 0.132 Å⁻¹ from M, where time reversal makes them meet, and 167 meV higher than the band there. That is more than the splitting, so the edge has been moved by something else, and no linear coefficient describes it.", "Spins at the conduction edge: the band's two branches lie 26 meV apart. The edge is a valley away from the k-points at which time reversal makes them meet, so it has no linear coefficient.", "The remaining notes are on the crystal's structure and ground state.", "The crystal lies 17 meV per atom above another structure of this formula, one from Alexandria in space group Pca2_1."]}, "run_times": {"this_property": ["r²SCAN+SOC single point with band energies (12 atoms, 54 k-points, with a search for the band edges over many further k-points): 33 s on 16 vCPUs (AMD EPYC)."]}}